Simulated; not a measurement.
{"formula": "ZrOS", "space_group": "P2_13", "property": "core-level binding energy in X-ray photoemission", "of": {"line": "Zr 3d5/2"}, "method": {"name": "HSE06 without the valence electrons' spin–orbit coupling, with a core electron taken out of one atom in a supercell of 48 atoms, and the valence electrons relaxed (ΔSCF)", "program": "dft", "known_error": "In our tests without moments, this calculation in HSE06 put 15 measured lines of elements past Ti too low by 0.4 to 2.8 eV, so only differences between one element's crystals should be set against measurements."}, "notes": ["The hole leaves the supercell charged. The DFT code adds 0.33 eV for its periodic images, with the electrons' permittivity of 7.0 that it gives in r²SCAN.", "Counted from the valence band's top, an energy tells as much of that top as of the atom's charge, and a spectrum that is counted from the Fermi level would lie higher.", "The energies are the calculation's own, with no measured line to set their scale. In the supercell, the DFT code's search for a lower state of the electrons was off. Satellites, vibrations and surfaces are left out.", "The remaining notes are on the crystal's structure and ground state.", "The gap in r²SCAN is typically 20 to 30% too narrow, by our tests."], "structure": {"cell": {"a": 5.723}, "sites": [["Zr", "4a", 0.3212, 0.3212, 0.3212], ["O", "4a", 0.905, 0.905, 0.905], ["S", "4a", 0.5821, 0.5821, 0.5821]], "relaxed_in": "r²SCAN", "starting_structure": "a measured one from the Crystallography Open Database"}, "values": {"binding_energy_from_the_valence_band_top_eV": 179.03, "counted_from": "the valence band's top"}, "ground_state": {"method": "r²SCAN", "program": "dft", "energy_above_hull_meV_per_atom": 0, "magnetic_order": "none"}, "notes_on_the_results": {"notes": ["The same calculation in plain r²SCAN gives 180.62 eV. Part of that difference is the core's own, and alike in all of the element's crystals.", "The remaining notes are on the crystal's structure and ground state.", "An estimate puts this formula's other structure higher. It rests on a stored DFT result in the DFT code's r²SCAN+rVV10, shifted by a fit to the scale of the DFT code's r²SCAN. Only the shift depends on a structure that a learned potential relaxed."]}, "run_times": {"this_property": ["HSE06 single point (12 atoms, 32 k-points): 11 s on 16 vCPUs (AMD EPYC).", "r²SCAN DFPT permittivity and Born charges with their ground state (12 atoms, 5×5×5 k-mesh, 6×6×6 k-mesh for the field's response in a reduced basis): 94 s on 16 vCPUs (AMD EPYC).", "pydefect, image-charge correction: 2 s on 4 vCPUs (AMD EPYC).", "HSE06 ΔSCF core-level binding energy from a ground state and a spin-polarised core-hole run (48 atoms, 2×2×2 k-mesh): 14 min on 16 vCPUs (AMD EPYC).", "r²SCAN single point (12 atoms, 32 k-points): 5 s on 4 vCPUs (Intel Xeon).", "r²SCAN ΔSCF core-level binding energy from a ground state and a spin-polarised core-hole run (48 atoms, 2×2×2 k-mesh): 18 s on 16 vCPUs (AMD EPYC).", "Together these used 4.3 vCPU-hours."]}}